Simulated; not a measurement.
{"formula": "La2AgAu3Ge4", "space_group": "P-4m2", "property": "optical response and colour of a metal", "method": {"name": "r²SCAN", "program": "dft", "known_error": "In our tests on 21 metals, its reflectance near 633 nm missed the measured one by 4 percentage points in the median, but by 19 to 28 in copper, TiN and AuAl₂, and in an earlier test by 38 in VN."}, "notes": ["The spectrum is that of independent particles, without local fields or spin–orbit coupling. The free electrons' damping isn't calculated, but taken as 0.1 eV. The transitions between bands are smeared by 0.1 eV, and their lifetimes, which would smooth peaks and dips, are left out.", "A reflectance is a flat surface's at normal incidence, and the colour is that of its mirror reflection in daylight. They and ε are means over polarisations. The film is free-standing and has that mean ε, and the sunlight is AM1.5G. The sphere is far smaller than the wavelength, and a value for a range is a mean over photon energy.", "r²SCAN puts the filled d bands of Au too high, so any transitions from them begin too low, in a true metal by some tenths of an eV. r²SCAN misplaces the f levels of La, so the transitions from or to them are unreliable.", "The lowest plasmon is taken as the first energy at which ε₁ rises through zero with an ε₂ under 2, or under 5 if that zero is sharp. The strongest peak of energy loss can lie far higher. Over 8 eV ε₁ often grazes zero, so the plasmon can be many eV wide, and another zero could have counted. Its energy hasn't been tested against measurement."], "values": {"unscreened_plasma_energy_of_free_electrons_eV": 4.18, "least_unscreened_plasma_energy_over_polarisations_eV": 3.29, "polarisation_of_plasmon_and_onset": "across c", "lowest_plasmon_eV": 12.87, "interband_onset_eV": null, "reflectance_percent": {"450 nm": 53, "550 nm": 54, "633 nm": 53, "650 nm": 53}, "permittivity_at_633_nm": {"ε1": 1.4, "ε2": 21}, "interband_ε2": {"0.5 eV": 71, "0.75 eV": 41, "1 eV": 29, "1.25 eV": 19, "1.5 eV": 18, "2 eV": 20, "3 eV": 13, "5 eV": 7.2}, "colour_CIELAB": {"L*": 78, "a*": -1, "b*": 0, "C*": 1}, "sunlight_absorbed_by_an_opaque_piece_percent": 42, "daylight_through_a_10_nm_film_percent": 22, "width_of_hyperbolic_range_eV": 0.0, "absorption_of_a_small_sphere_in_water_um2_per_um3": {"400 to 700 nm": 15, "700 to 1350 nm": 6.4}, "mean_interband_ε2_from_800_to_2500_nm": 32}, "structure": {"cell": {"a": 4.479, "c": 10.512}, "sites": [["La", "2g", 0, 0.5, 0.2511], ["Ag", "1a", 0, 0, 0], ["Au", "1b", 0.5, 0.5, 0], ["Au", "2g", 0, 0.5, 0.6266], ["Ge", "1c", 0.5, 0.5, 0.5], ["Ge", "1d", 0, 0, 0.5], ["Ge", "2g", 0, 0.5, 0.8658]], "relaxed_in": "r²SCAN", "starting_structure": "a calculated one from the Alexandria database"}, "ground_state": {"method": "r²SCAN", "program": "dft", "energy_above_hull_meV_per_atom": 10, "magnetic_order": "none"}, "notes_on_the_results": {"notes": ["The free electrons' plasma energy is 4.18 eV (4.6 across c and 3.3 along c). The plasmon is given for light polarised across c, where the crystal conducts best. That polarisation's ε₁ first rises through zero at 1.47 eV, but with an ε₂ of 18 that is too damped to count as a plasmon. The lowest zero that is sharp, or has little loss, is the plasmon at 12.87 eV.", "For light polarised across c, the ε₂ of the transitions between bands is already over 1 at 0.3 eV, the lowest energy that is looked at, so no onset is given. A clear window, in which it stays under 1 just above the plasmon, is looked for only where the plasmon lies under 5 eV.", "The absorption of a small sphere of it in water has no strong, clear peak between 0.5 and 5 eV, but rises to 69 μm² per μm³ by 5 eV. The sphere's plasmon needs ε₁ near −3.5 and a small ε₂.", "From 2.26 eV to 2.47 eV, ε₁ is negative for one polarisation and positive for another, and that is the widest of several such stretches. But to count as hyperbolic it has to be larger in size than ε₂ in both, and no such range is 0.05 eV wide. Within that stretch it comes nearest at 2.30 eV, where ε is −0.96 + 21i across c and 0.65 + 18i along c."]}, "run_times": {"this_property": ["r²SCAN single point with independent-particle optics (10 atoms, 294 k-points, 147-point k-mesh for the optics, 163 bands, k·p interpolation between the k-points): 2.4 min on 4 vCPUs (AMD EPYC)."]}}